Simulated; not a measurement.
{"series": "dissociative adsorption, as the cover of the other sites changes (reaction: AsH₃(g) → AsH₂* + H*; crystal: Ge; face: (001)-2×1; at the two atoms of one dimer (bare Ge and bare Ge))", "what_changes": "the cover of the other sites", "about": "These values are gathered from the members' own records, and the series may have further members that aren't given here. A pair of members is compared in the methods that have both. The methods disagree on it if two put it in opposite orders, each by more than any stated margin, and it's otherwise too close to tell if one is within that margin. Signs are counted likewise. A percentage is null where the mean size is within the margin. Agreement between methods doesn't show that they're right.", "quantities": [{"quantity": "the barrier from the lowest earlier minimum on the surface to the saddle, in eV", "methods_and_checks": [{"for": ["Cl", "H"], "about": "Plane-wave PAW DFT on slabs in the DFT code, with no zero-point terms. A learned potential proposed the structures, r²SCAN+rVV10 converged them, and any other method is a single point on those. This sort of step missed our check against measurements. Against 3 measured activation energies of hydrides' and HCl's sticking on Si(001) and Ge(001), with zero-point terms added and the lowest of our mechanisms for each, r²SCAN+rVV10 was off by 0.33 eV on average (98% of their mean size), and too low in each. On the same structures the error was 0.26 eV (77%) in HSE06-D3(BJ), 0.21 eV (62%) in rev-vdW-DF2, 0.19 eV (57%) in RPBE. An apparent activation energy of sticking is only a rough measure of the saddle's energy from the gas. RPBE has no dispersion term, so can put a state that dispersion binds, as it does a large adsorbed molecule, far too high. The methods' agreement is therefore also counted without it. A value “on a cluster” is a hybrid's on the slab, corrected to the named method on a cluster that is cut from it, and so isn't independent of that hybrid's."}, {"for": ["none"], "about": "Plane-wave PAW DFT on slabs in the DFT code, with no zero-point terms. A learned potential proposed the structures, r²SCAN+rVV10 converged them, and any other method is a single point on those. This sort of step missed our check against measurements. Against 3 measured activation energies of hydrides' and HCl's sticking on Si(001) and Ge(001), with zero-point terms added and the lowest of our mechanisms for each, r²SCAN+rVV10 was off by 0.33 eV on average (98% of their mean size), and too low in each. On the same structures the error was 0.26 eV (77%) in HSE06-D3(BJ), 0.21 eV (62%) in rev-vdW-DF2, 0.19 eV (57%) in RPBE. An apparent activation energy of sticking is only a rough measure of the saddle's energy from the gas. RPBE has no dispersion term, so can put a state that dispersion binds, as it does a large adsorbed molecule, far too high. The methods' agreement is therefore also counted without it."}], "members": [{"member": "Cl", "r²SCAN+rVV10": 0.83, "HSE06-D3(BJ)": 0.93, "rev-vdW-DF2": 0.89, "RPBE": 0.86, "ωB97M-V on a cluster": 1.2}, {"member": "H", "r²SCAN+rVV10": 0.62, "HSE06-D3(BJ)": 0.7, "rev-vdW-DF2": 0.67, "RPBE": 0.67, "ωB97M-V on a cluster": 0.96}, {"member": "none", "r²SCAN+rVV10": 0.7, "HSE06-D3(BJ)": 0.8, "rev-vdW-DF2": 0.72, "RPBE": 0.72}], "agreement": {"margin": 0.03, "all methods but RPBE and ωB97M-V on a cluster": {"on_each_member's_sign": {"agree": 3, "disagree": 0}, "on_each_pair's_order": {"agree": 3, "disagree": 0}}, "all methods": {"on_each_member's_sign": {"agree": 3, "disagree": 0}, "on_each_pair's_order": {"agree": 3, "disagree": 0}}, "HSE06-D3(BJ) against r²SCAN+rVV10": {"on_each_member's_sign": {"agree": 3, "disagree": 0}, "on_each_pair's_order": {"agree": 3, "disagree": 0}, "mean_difference": 0.0933, "mean_absolute_difference_as_percent_of_the_mean_size": 13.0, "mean_absolute_difference_in_changes_between_members_as_percent_of_their_mean_size": 9.5}, "rev-vdW-DF2 against r²SCAN+rVV10": {"on_each_member's_sign": {"agree": 3, "disagree": 0}, "on_each_pair's_order": {"agree": 3, "disagree": 0}, "mean_difference": 0.0433, "mean_absolute_difference_as_percent_of_the_mean_size": 6.0, "mean_absolute_difference_in_changes_between_members_as_percent_of_their_mean_size": 19.0}, "RPBE against r²SCAN+rVV10": {"on_each_member's_sign": {"agree": 3, "disagree": 0}, "on_each_pair's_order": {"agree": 3, "disagree": 0}, "mean_difference": 0.0333, "mean_absolute_difference_as_percent_of_the_mean_size": 4.7, "mean_absolute_difference_in_changes_between_members_as_percent_of_their_mean_size": 14.3}, "ωB97M-V on a cluster against r²SCAN+rVV10": {"on_each_member's_sign": {"agree": 2, "disagree": 0}, "on_each_pair's_order": {"agree": 1, "disagree": 0}, "mean_difference": 0.355, "mean_absolute_difference_as_percent_of_the_mean_size": 49.0, "mean_absolute_difference_in_changes_between_members_as_percent_of_their_mean_size": 14.3}}}, {"quantity": "the largest rise on the whole way from the reactants to the products, any desorption included, in eV", "methods_and_checks": [{"for": ["Cl", "H"], "about": "Plane-wave PAW DFT on slabs in the DFT code, with no zero-point terms. A learned potential proposed the structures, r²SCAN+rVV10 converged them, and any other method is a single point on those. This sort of step missed our check against measurements. Against 3 measured activation energies of hydrides' and HCl's sticking on Si(001) and Ge(001), with zero-point terms added and the lowest of our mechanisms for each, r²SCAN+rVV10 was off by 0.33 eV on average (98% of their mean size), and too low in each. On the same structures the error was 0.26 eV (77%) in HSE06-D3(BJ), 0.21 eV (62%) in rev-vdW-DF2, 0.19 eV (57%) in RPBE. An apparent activation energy of sticking is only a rough measure of the saddle's energy from the gas. RPBE has no dispersion term, so can put a state that dispersion binds, as it does a large adsorbed molecule, far too high. The methods' agreement is therefore also counted without it. A value “on a cluster” is a hybrid's on the slab, corrected to the named method on a cluster that is cut from it, and so isn't independent of that hybrid's."}, {"for": ["none"], "about": "Plane-wave PAW DFT on slabs in the DFT code, with no zero-point terms. A learned potential proposed the structures, r²SCAN+rVV10 converged them, and any other method is a single point on those. This sort of step missed our check against measurements. Against 3 measured activation energies of hydrides' and HCl's sticking on Si(001) and Ge(001), with zero-point terms added and the lowest of our mechanisms for each, r²SCAN+rVV10 was off by 0.33 eV on average (98% of their mean size), and too low in each. On the same structures the error was 0.26 eV (77%) in HSE06-D3(BJ), 0.21 eV (62%) in rev-vdW-DF2, 0.19 eV (57%) in RPBE. An apparent activation energy of sticking is only a rough measure of the saddle's energy from the gas. RPBE has no dispersion term, so can put a state that dispersion binds, as it does a large adsorbed molecule, far too high. The methods' agreement is therefore also counted without it."}], "members": [{"member": "Cl", "r²SCAN+rVV10": 0.83, "HSE06-D3(BJ)": 0.93, "rev-vdW-DF2": 0.89, "RPBE": 0.86, "ωB97M-V on a cluster": 1.2}, {"member": "H", "r²SCAN+rVV10": 0.62, "HSE06-D3(BJ)": 0.7, "rev-vdW-DF2": 0.67, "RPBE": 0.67, "ωB97M-V on a cluster": 0.96}, {"member": "none", "r²SCAN+rVV10": 0.7, "HSE06-D3(BJ)": 0.8, "rev-vdW-DF2": 0.72, "RPBE": 0.72}], "agreement": {"margin": 0.03, "all methods but RPBE and ωB97M-V on a cluster": {"on_each_member's_sign": {"agree": 3, "disagree": 0}, "on_each_pair's_order": {"agree": 3, "disagree": 0}}, "all methods": {"on_each_member's_sign": {"agree": 3, "disagree": 0}, "on_each_pair's_order": {"agree": 3, "disagree": 0}}, "HSE06-D3(BJ) against r²SCAN+rVV10": {"on_each_member's_sign": {"agree": 3, "disagree": 0}, "on_each_pair's_order": {"agree": 3, "disagree": 0}, "mean_difference": 0.0933, "mean_absolute_difference_as_percent_of_the_mean_size": 13.0, "mean_absolute_difference_in_changes_between_members_as_percent_of_their_mean_size": 9.5}, "rev-vdW-DF2 against r²SCAN+rVV10": {"on_each_member's_sign": {"agree": 3, "disagree": 0}, "on_each_pair's_order": {"agree": 3, "disagree": 0}, "mean_difference": 0.0433, "mean_absolute_difference_as_percent_of_the_mean_size": 6.0, "mean_absolute_difference_in_changes_between_members_as_percent_of_their_mean_size": 19.0}, "RPBE against r²SCAN+rVV10": {"on_each_member's_sign": {"agree": 3, "disagree": 0}, "on_each_pair's_order": {"agree": 3, "disagree": 0}, "mean_difference": 0.0333, "mean_absolute_difference_as_percent_of_the_mean_size": 4.7, "mean_absolute_difference_in_changes_between_members_as_percent_of_their_mean_size": 14.3}, "ωB97M-V on a cluster against r²SCAN+rVV10": {"on_each_member's_sign": {"agree": 2, "disagree": 0}, "on_each_pair's_order": {"agree": 1, "disagree": 0}, "mean_difference": 0.355, "mean_absolute_difference_as_percent_of_the_mean_size": 49.0, "mean_absolute_difference_in_changes_between_members_as_percent_of_their_mean_size": 14.3}}}, {"quantity": "the saddle's energy from the gas, in eV", "methods_and_checks": [{"for": ["Cl", "H"], "about": "Plane-wave PAW DFT on slabs in the DFT code, with no zero-point terms. A learned potential proposed the structures, r²SCAN+rVV10 converged them, and any other method is a single point on those. This sort of step missed our check against measurements. Against 3 measured activation energies of hydrides' and HCl's sticking on Si(001) and Ge(001), with zero-point terms added and the lowest of our mechanisms for each, r²SCAN+rVV10 was off by 0.33 eV on average (98% of their mean size), and too low in each. On the same structures the error was 0.26 eV (77%) in HSE06-D3(BJ), 0.21 eV (62%) in rev-vdW-DF2, 0.19 eV (57%) in RPBE. An apparent activation energy of sticking is only a rough measure of the saddle's energy from the gas. RPBE has no dispersion term, so can put a state that dispersion binds, as it does a large adsorbed molecule, far too high. The methods' agreement is therefore also counted without it. A value “on a cluster” is a hybrid's on the slab, corrected to the named method on a cluster that is cut from it, and so isn't independent of that hybrid's."}, {"for": ["none"], "about": "Plane-wave PAW DFT on slabs in the DFT code, with no zero-point terms. A learned potential proposed the structures, r²SCAN+rVV10 converged them, and any other method is a single point on those. This sort of step missed our check against measurements. Against 3 measured activation energies of hydrides' and HCl's sticking on Si(001) and Ge(001), with zero-point terms added and the lowest of our mechanisms for each, r²SCAN+rVV10 was off by 0.33 eV on average (98% of their mean size), and too low in each. On the same structures the error was 0.26 eV (77%) in HSE06-D3(BJ), 0.21 eV (62%) in rev-vdW-DF2, 0.19 eV (57%) in RPBE. An apparent activation energy of sticking is only a rough measure of the saddle's energy from the gas. RPBE has no dispersion term, so can put a state that dispersion binds, as it does a large adsorbed molecule, far too high. The methods' agreement is therefore also counted without it."}], "members": [{"member": "Cl", "r²SCAN+rVV10": -0.44, "HSE06-D3(BJ)": -0.5, "rev-vdW-DF2": -0.18, "RPBE": 0.31, "ωB97M-V on a cluster": -0.15}, {"member": "H", "r²SCAN+rVV10": -0.12, "HSE06-D3(BJ)": -0.2, "rev-vdW-DF2": 0.06, "RPBE": 0.45, "ωB97M-V on a cluster": 0.13}, {"member": "none", "r²SCAN+rVV10": -0.12, "HSE06-D3(BJ)": -0.17, "rev-vdW-DF2": 0.1, "RPBE": 0.51}], "agreement": {"margin": 0.03, "all methods but RPBE and ωB97M-V on a cluster": {"on_each_member's_sign": {"agree": 1, "disagree": 2}, "on_each_pair's_order": {"agree": 2, "disagree": 0, "too_close_to_tell": 1}}, "all methods": {"on_each_member's_sign": {"agree": 0, "disagree": 3}, "on_each_pair's_order": {"agree": 2, "disagree": 0, "too_close_to_tell": 1}}, "HSE06-D3(BJ) against r²SCAN+rVV10": {"on_each_member's_sign": {"agree": 3, "disagree": 0}, "on_each_pair's_order": {"agree": 2, "disagree": 0, "too_close_to_tell": 1}, "mean_difference": -0.0633, "mean_absolute_difference_as_percent_of_the_mean_size": 27.9, "mean_absolute_difference_in_changes_between_members_as_percent_of_their_mean_size": 9.4}, "rev-vdW-DF2 against r²SCAN+rVV10": {"on_each_member's_sign": {"agree": 1, "disagree": 2}, "on_each_pair's_order": {"agree": 2, "disagree": 0, "too_close_to_tell": 1}, "mean_difference": 0.22, "mean_absolute_difference_as_percent_of_the_mean_size": 97.1, "mean_absolute_difference_in_changes_between_members_as_percent_of_their_mean_size": 25.0}, "RPBE against r²SCAN+rVV10": {"on_each_member's_sign": {"agree": 0, "disagree": 3}, "on_each_pair's_order": {"agree": 2, "disagree": 0, "too_close_to_tell": 1}, "mean_difference": 0.65, "mean_absolute_difference_as_percent_of_the_mean_size": 286.8, "mean_absolute_difference_in_changes_between_members_as_percent_of_their_mean_size": 56.2}, "ωB97M-V on a cluster against r²SCAN+rVV10": {"on_each_member's_sign": {"agree": 1, "disagree": 1}, "on_each_pair's_order": {"agree": 1, "disagree": 0}, "mean_difference": 0.27, "mean_absolute_difference_as_percent_of_the_mean_size": 96.4, "mean_absolute_difference_in_changes_between_members_as_percent_of_their_mean_size": 12.5}}}, {"quantity": "the adsorption energy, in eV", "methods_and_checks": [{"for": ["Cl", "H"], "about": "Plane-wave PAW DFT on slabs in the DFT code, with no zero-point terms. A learned potential proposed the structures, r²SCAN+rVV10 converged them, and any other method is a single point on those. This sort of step missed our check against measurements. Against 3 measured activation energies of hydrides' and HCl's sticking on Si(001) and Ge(001), with zero-point terms added and the lowest of our mechanisms for each, r²SCAN+rVV10 was off by 0.33 eV on average (98% of their mean size), and too low in each. On the same structures the error was 0.26 eV (77%) in HSE06-D3(BJ), 0.21 eV (62%) in rev-vdW-DF2, 0.19 eV (57%) in RPBE. An apparent activation energy of sticking is only a rough measure of the saddle's energy from the gas. RPBE has no dispersion term, so can put a state that dispersion binds, as it does a large adsorbed molecule, far too high. The methods' agreement is therefore also counted without it. A value “on a cluster” is a hybrid's on the slab, corrected to the named method on a cluster that is cut from it, and so isn't independent of that hybrid's."}, {"for": ["none"], "about": "Plane-wave PAW DFT on slabs in the DFT code, with no zero-point terms. A learned potential proposed the structures, r²SCAN+rVV10 converged them, and any other method is a single point on those. This sort of step missed our check against measurements. Against 3 measured activation energies of hydrides' and HCl's sticking on Si(001) and Ge(001), with zero-point terms added and the lowest of our mechanisms for each, r²SCAN+rVV10 was off by 0.33 eV on average (98% of their mean size), and too low in each. On the same structures the error was 0.26 eV (77%) in HSE06-D3(BJ), 0.21 eV (62%) in rev-vdW-DF2, 0.19 eV (57%) in RPBE. An apparent activation energy of sticking is only a rough measure of the saddle's energy from the gas. RPBE has no dispersion term, so can put a state that dispersion binds, as it does a large adsorbed molecule, far too high. The methods' agreement is therefore also counted without it."}], "members": [{"member": "Cl", "r²SCAN+rVV10": -1.27, "HSE06-D3(BJ)": -1.43, "rev-vdW-DF2": -1.08, "RPBE": -0.55, "ωB97M-V on a cluster": -1.35}, {"member": "H", "r²SCAN+rVV10": -0.74, "HSE06-D3(BJ)": -0.9, "rev-vdW-DF2": -0.61, "RPBE": -0.22, "ωB97M-V on a cluster": -0.83}, {"member": "none", "r²SCAN+rVV10": -0.82, "HSE06-D3(BJ)": -0.97, "rev-vdW-DF2": -0.62, "RPBE": -0.2}], "agreement": {"margin": 0.03, "all methods but RPBE and ωB97M-V on a cluster": {"on_each_member's_sign": {"agree": 3, "disagree": 0}, "on_each_pair's_order": {"agree": 2, "disagree": 0, "too_close_to_tell": 1}}, "all methods": {"on_each_member's_sign": {"agree": 3, "disagree": 0}, "on_each_pair's_order": {"agree": 2, "disagree": 0, "too_close_to_tell": 1}}, "HSE06-D3(BJ) against r²SCAN+rVV10": {"on_each_member's_sign": {"agree": 3, "disagree": 0}, "on_each_pair's_order": {"agree": 3, "disagree": 0}, "mean_difference": -0.157, "mean_absolute_difference_as_percent_of_the_mean_size": 16.6, "mean_absolute_difference_in_changes_between_members_as_percent_of_their_mean_size": 1.9}, "rev-vdW-DF2 against r²SCAN+rVV10": {"on_each_member's_sign": {"agree": 3, "disagree": 0}, "on_each_pair's_order": {"agree": 2, "disagree": 0, "too_close_to_tell": 1}, "mean_difference": 0.173, "mean_absolute_difference_as_percent_of_the_mean_size": 18.4, "mean_absolute_difference_in_changes_between_members_as_percent_of_their_mean_size": 13.2}, "RPBE against r²SCAN+rVV10": {"on_each_member's_sign": {"agree": 3, "disagree": 0}, "on_each_pair's_order": {"agree": 2, "disagree": 0, "too_close_to_tell": 1}, "mean_difference": 0.62, "mean_absolute_difference_as_percent_of_the_mean_size": 65.7, "mean_absolute_difference_in_changes_between_members_as_percent_of_their_mean_size": 37.7}, "ωB97M-V on a cluster against r²SCAN+rVV10": {"on_each_member's_sign": {"agree": 2, "disagree": 0}, "on_each_pair's_order": {"agree": 1, "disagree": 0}, "mean_difference": -0.085, "mean_absolute_difference_as_percent_of_the_mean_size": 8.5, "mean_absolute_difference_in_changes_between_members_as_percent_of_their_mean_size": 1.9}}}, {"quantity": "the reaction energy, in eV", "methods_and_checks": [{"for": ["Cl", "H"], "about": "Plane-wave PAW DFT on slabs in the DFT code, with no zero-point terms. A learned potential proposed the structures, r²SCAN+rVV10 converged them, and any other method is a single point on those. This sort of step missed our check against measurements. Against 3 measured activation energies of hydrides' and HCl's sticking on Si(001) and Ge(001), with zero-point terms added and the lowest of our mechanisms for each, r²SCAN+rVV10 was off by 0.33 eV on average (98% of their mean size), and too low in each. On the same structures the error was 0.26 eV (77%) in HSE06-D3(BJ), 0.21 eV (62%) in rev-vdW-DF2, 0.19 eV (57%) in RPBE. An apparent activation energy of sticking is only a rough measure of the saddle's energy from the gas. RPBE has no dispersion term, so can put a state that dispersion binds, as it does a large adsorbed molecule, far too high. The methods' agreement is therefore also counted without it. A value “on a cluster” is a hybrid's on the slab, corrected to the named method on a cluster that is cut from it, and so isn't independent of that hybrid's."}, {"for": ["none"], "about": "Plane-wave PAW DFT on slabs in the DFT code, with no zero-point terms. A learned potential proposed the structures, r²SCAN+rVV10 converged them, and any other method is a single point on those. This sort of step missed our check against measurements. Against 3 measured activation energies of hydrides' and HCl's sticking on Si(001) and Ge(001), with zero-point terms added and the lowest of our mechanisms for each, r²SCAN+rVV10 was off by 0.33 eV on average (98% of their mean size), and too low in each. On the same structures the error was 0.26 eV (77%) in HSE06-D3(BJ), 0.21 eV (62%) in rev-vdW-DF2, 0.19 eV (57%) in RPBE. An apparent activation energy of sticking is only a rough measure of the saddle's energy from the gas. RPBE has no dispersion term, so can put a state that dispersion binds, as it does a large adsorbed molecule, far too high. The methods' agreement is therefore also counted without it."}], "members": [{"member": "Cl", "r²SCAN+rVV10": -1.96, "HSE06-D3(BJ)": -2.06, "rev-vdW-DF2": -1.54, "RPBE": -1.06, "ωB97M-V on a cluster": -2.04}, {"member": "H", "r²SCAN+rVV10": -1.92, "HSE06-D3(BJ)": -2.02, "rev-vdW-DF2": -1.54, "RPBE": -1.18, "ωB97M-V on a cluster": -2.01}, {"member": "none", "r²SCAN+rVV10": -1.76, "HSE06-D3(BJ)": -1.83, "rev-vdW-DF2": -1.39, "RPBE": -1.01}], "agreement": {"margin": 0.03, "all methods but RPBE and ωB97M-V on a cluster": {"on_each_member's_sign": {"agree": 3, "disagree": 0}, "on_each_pair's_order": {"agree": 2, "disagree": 0, "too_close_to_tell": 1}}, "all methods": {"on_each_member's_sign": {"agree": 3, "disagree": 0}, "on_each_pair's_order": {"agree": 2, "disagree": 1}}, "HSE06-D3(BJ) against r²SCAN+rVV10": {"on_each_member's_sign": {"agree": 3, "disagree": 0}, "on_each_pair's_order": {"agree": 3, "disagree": 0}, "mean_difference": -0.09, "mean_absolute_difference_as_percent_of_the_mean_size": 4.8, "mean_absolute_difference_in_changes_between_members_as_percent_of_their_mean_size": 15.0}, "rev-vdW-DF2 against r²SCAN+rVV10": {"on_each_member's_sign": {"agree": 3, "disagree": 0}, "on_each_pair's_order": {"agree": 2, "disagree": 0, "too_close_to_tell": 1}, "mean_difference": 0.39, "mean_absolute_difference_as_percent_of_the_mean_size": 20.7, "mean_absolute_difference_in_changes_between_members_as_percent_of_their_mean_size": 25.0}, "RPBE against r²SCAN+rVV10": {"on_each_member's_sign": {"agree": 3, "disagree": 0}, "on_each_pair's_order": {"agree": 2, "disagree": 1}, "mean_difference": 0.797, "mean_absolute_difference_as_percent_of_the_mean_size": 42.4, "mean_absolute_difference_in_changes_between_members_as_percent_of_their_mean_size": 80.0}, "ωB97M-V on a cluster against r²SCAN+rVV10": {"on_each_member's_sign": {"agree": 2, "disagree": 0}, "on_each_pair's_order": {"agree": 0, "disagree": 0, "too_close_to_tell": 1}, "mean_difference": -0.085, "mean_absolute_difference_as_percent_of_the_mean_size": 4.4, "mean_absolute_difference_in_changes_between_members_as_percent_of_their_mean_size": 25.0}}}]}